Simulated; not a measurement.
{"material": "Pt₂Ge on 3C-SiC(001)", "family": "contacts to silicon carbide", "design": {"semiconductor": "3C-SiC", "face": "(001)", "contact": "Pt2Ge"}, "name": "Pt₂Ge on 3C-SiC(001)", "semiconductor": "3C-SiC", "semiconductor_face": "(001)", "contact": "Pt2Ge", "contact_structure": "Fe₂P type", "contact_space_group": "P-62m", "spin": "none, so any magnetic order is left out", "terminating_element": null, "segregated_element": null, "method": "Periodic cells of alternating semiconductor and contact, each with two interfaces and its own orientation of the contact, which takes the strain. The learned potential PET-MAD chose each cell's endings and arrangement. Our DFT code then relaxed all but the semiconductor's middle in r²SCAN (PAW, 480 eV). A barrier joins r²SCAN's Fermi level to the bulk's HSE06 band edges through the electrostatic potential in that middle, with spin–orbit coupling in the valence edge. It and the interface energy are means of the cell's two interfaces. The interface energy is against the bulk semiconductor and the strained contact, whose strain energy is the learned potential's, at the chemical potentials given, which are in the middle of any range that is left free, and against the pure element for any added atoms. That with no reservoir has each cell at the potentials that favour it least, of those that the two crystals allow. A relaxation has settled once its forces are under 0.12 eV/Å and the next step promises under 0.03 eV, or once they are under 0.35 eV/Å and two steps have gained under 0.03 eV.", "check_against_measurements": {"summary": "This method failed its comparison with measurements on such contacts. Against 8 published barriers of cleanly laid or reacted contacts on bare 6H-SiC, it was 0.39 eV off (root mean square), and 0.18 eV too high on average. Seven more, on oxygen-covered 3C-SiC, were 0.71 eV too low. Over all 15, the difference between two contacts was 0.51 eV off, which is worse than the 0.41 eV of predicting none, and had the right sign in only 12 of 23 pairs that differ by 0.2 eV or more. Most compounds, and interface energies, are unchecked. The calculated gaps are 0.11 to 0.14 eV under the measured ones in Hara's thesis (Kyoto University). So these values are this method's, and aren't known to be a real contact's.", "properties": {}}, "notes": ["with one cell, the barrier is that of the arrangement found, and another search could give a different one", "every interface is clean and at 0 K; the search lets the outer 3 to 4 Å of each crystal mix, which for a reactive metal can take up most or all of the contact, as that may be only 11 Å thick", "the search is short and can miss the lowest arrangement, and the barriers have no image lowering or band bending", "the k-mesh is shifted to leave out the zone's centre, so states at a band's very edge aren't sampled; a negative barrier means that the Fermi level lies in the band, and its size is rough", "VASP supplied the band edges' small steps from the k-mesh to the true extrema, and the spin–orbit shift"], "electron_barrier_eV": 0.74, "hole_barrier_eV": 1.48, "hse06_band_gap_eV": 2.22, "interface_energy_J_per_m2": 0.25, "interface_energy_with_no_reservoir_J_per_m2": 0.7, "values_are": "means over the cells", "cells_without_a_result": 0, "barrier_standard_error_eV": 0.27, "barrier_standard_error_is": "from the 0.27 eV by which such a contact's cells usually scatter", "chemical_potentials_against_the_elements_eV": {"Si": -0.36, "C": -0.36, "Pt": -0.27, "Ge": -0.54}, "cells": [{"contact_face": "(10-10)", "contact_strains_percent": [2.5, -3.6], "area_angstrom2": 47.4, "formula": "C45Ge15Pt32Si51", "electron_barrier_eV": 0.74, "hole_barrier_eV": 1.48, "interface_energy_J_per_m2": 0.25, "rough_electron_barriers_at_the_semiconductors_upper_and_lower_faces_from_the_field_in_its_middle_eV": [0.64, 0.83], "k_mesh": [4, 4, 1], "largest_force_eV_per_angstrom": 0.101, "relaxation_settled": true, "thickest_mixed_layer_angstrom": 0.6, "contact_atoms": 47, "contact_atoms_over_3.6_angstrom_from_the_semiconductors": 33, "structure_from_the_learned_potential": {"lattice_angstrom": [[3.079, 6.157, 0.0], [-6.157, 3.079, 0.0], [-2.101, 2.388, 38.201]], "species": ["Pt", "Ge", "Pt", "Ge", "Pt", "Ge", "Pt", "Pt", "Pt", "Pt", "Pt", "Si", "Si", "Si", "Si", "Si", "C", "C", "C", "C", "C", "Si", "Si", "Si", "Si", "Si", "C", "C", "C", "C", "C", "Si", "Si", "Si", "Si", "Si", "C", "C", "C", "C", "C", "Si", "Si", "Si", "Si", "Si", "C", "C", "C", "C", "C", "Si", "Si", "Si", "Si", "Si", "C", "C", "C", "C", "C", "Si", "Si", "Si", "Si", "Si", "C", "C", "C", "C", "C", "Si", "Si", "Si", "Si", "Si", "C", "C", "C", "C", "C", "Si", "Si", "Si", "Si", "Si", "C", "C", "C", "C", "C", "Si", "Si", "Si", "Si", "Si", "C", "C", "C", "C", "C", "Si", "Si", "Si", "Si", "Si", "Pt", "Pt", "Pt", "Pt", "Pt", "Si", "Pt", "Pt", "Ge", "Ge", "Pt", "Ge", "Ge", "Ge", "Ge", "Pt", "Pt", "Pt", "Pt", "Pt", "Pt", "Ge", "Ge", "Pt", "Pt", "Pt", "Pt", "Ge", "Ge", "Pt", "Pt", "Ge", "Ge", "Pt", "Pt", "Pt", "Pt"], "cartesian_positions_angstrom": [[1.867, 4.534, -14.706], [-2.371, 4.247, -14.416], [-1.226, 6.436, -14.245], [-4.981, 5.316, -14.194], [-1.271, 2.106, -14.339], [1.16, 6.198, -13.029], [-3.048, 7.665, -12.143], [-3.133, 4.808, -12.104], [-0.037, 4.265, -12.108], [0.091, 1.416, -12.036], [-3.122, 1.96, -12.105], [1.548, 4.573, -10.41], [-1.552, 1.586, -10.382], [-1.559, 4.628, -10.39], [-1.546, 7.729, -10.384], [-4.598, 4.6, -10.287], [1.512, 6.153, -9.318], [-1.52, 6.171, -9.286], [-1.544, 3.097, -9.251], [-4.612, 6.167, -9.237], [-4.618, 3.069, -9.219], [0.001, 6.158, -8.185], [3.057, 6.159, -8.184], [-3.063, 6.166, -8.176], [-0.003, 3.09, -8.164], [-3.077, 3.077, -8.154], [-3.082, 7.702, -7.087], [-0.01, 1.541, -7.087], [0.004, 7.691, -7.08], [-0.001, 4.627, -7.08], [-3.074, 4.625, -7.082], [-4.62, 4.619, -5.995], [-1.54, 7.699, -5.992], [1.54, 4.619, -5.989], [-1.539, 4.624, -5.986], [-1.541, 1.538, -5.985], [-4.618, 3.08, -4.904], [1.537, 3.078, -4.903], [1.54, 6.157, -4.898], [-1.539, 3.081, -4.9], [-1.54, 6.162, -4.899], [0.0, 6.157, -3.81], [-3.079, 3.079, -3.81], [-3.079, 6.157, -3.81], [0.0, 0.0, -3.81], [0.0, 3.079, -3.81], [-3.079, 1.539, -2.721], [-3.079, 4.618, -2.721], [-3.079, 7.696, -2.721], [0.0, 1.539, -2.721], [0.0, 4.618, -2.721], [1.539, 4.618, -1.633], [-1.539, 1.539, -1.633], [-1.539, 4.618, -1.633], [-1.539, 7.696, -1.633], [-4.618, 4.618, -1.633], [1.539, 6.157, -0.544], [-1.539, 3.079, -0.544], [-1.539, 6.157, -0.544], [-4.618, 3.079, -0.544], [1.539, 3.079, -0.544], [-3.079, 6.157, 0.544], [0.0, 0.0, 0.544], [0.0, 3.079, 0.544], [0.0, 6.157, 0.544], [-3.079, 3.079, 0.544], [-3.079, 7.696, 1.633], [0.0, 1.539, 1.633], [0.0, 4.618, 1.633], [-3.079, 1.539, 1.633], [-3.079, 4.618, 1.633], [-1.539, 4.618, 2.721], [-1.539, 7.696, 2.721], [-4.618, 4.618, 2.721], [1.539, 4.618, 2.721], [-1.539, 1.539, 2.721], [-1.539, 6.157, 3.81], [-4.618, 3.079, 3.81], [1.539, 3.079, 3.81], [1.539, 6.157, 3.81], [-1.539, 3.079, 3.81], [-0.002, 3.074, 4.9], [-0.0, 6.156, 4.892], [-3.077, 3.079, 4.899], [-3.078, 6.156, 4.9], [0.002, -0.005, 4.898], [-0.003, 7.692, 5.984], [-0.004, 4.621, 5.985], [-0.001, 1.529, 5.996], [-3.075, 7.694, 5.996], [-3.075, 4.619, 5.998], [-1.549, 1.532, 7.074], [1.532, 4.611, 7.072], [-1.532, 4.632, 7.087], [-4.616, 4.602, 7.083], [-1.529, 7.689, 7.085], [-1.529, 3.081, 8.144], [1.538, 3.07, 8.15], [-4.607, 3.053, 8.185], [1.513, 6.146, 8.169], [-1.531, 6.175, 8.208], [-3.037, 3.122, 9.27], [0.007, 3.046, 9.251], [-3.093, 6.189, 9.275], [3.054, 6.128, 9.243], [-0.005, 6.106, 9.349], [-2.651, 1.583, 10.97], [-3.15, 4.69, 11.032], [0.11, 1.477, 10.978], [-0.194, 4.499, 11.035], [-3.518, 7.697, 11.073], [-4.617, 2.602, 11.644], [1.115, 6.042, 13.058], [-0.556, 2.548, 13.448], [-1.584, 4.814, 13.153], [1.716, 3.523, 13.163], [-4.162, 4.025, 13.508], [0.132, 8.086, 14.11], [-0.103, 0.328, 14.671], [-3.083, 5.116, 16.273], [-0.134, 3.946, 15.806], [-4.206, 2.916, 16.112], [-1.399, 1.863, 16.148], [-1.118, 6.134, 15.168], [2.279, 4.262, 15.472], [-1.687, 4.096, 18.084], [1.058, 2.518, 17.643], [0.114, 8.008, 18.132], [3.095, 6.337, 17.825], [-2.157, 6.977, 17.833], [0.719, 5.628, 17.575], [-4.075, 3.614, 19.72], [-0.838, 1.909, 19.68], [-1.792, 4.832, 20.398], [1.46, 3.016, 20.035], [-0.438, 6.911, 20.264], [2.509, 5.197, 19.936], [-1.373, 8.699, 21.976], [1.697, 6.728, 21.849], [-2.718, 6.597, 21.962], [0.396, 4.602, 21.792], [-1.966, 3.003, 22.083], [0.757, 1.767, 22.104]]}, "structure_relaxed_in_r2scan": {"lattice_angstrom": [[3.079, 6.157, 0.0], [-6.157, 3.079, 0.0], [-2.168, 2.357, 38.174]], "species": ["Pt", "Ge", "Pt", "Ge", "Pt", "Ge", "Pt", "Pt", "Pt", "Pt", "Pt", "Si", "Si", "Si", "Si", "Si", "C", "C", "C", "C", "C", "Si", "Si", "Si", "Si", "Si", "C", "C", "C", "C", "C", "Si", "Si", "Si", "Si", "Si", "C", "C", "C", "C", "C", "Si", "Si", "Si", "Si", "Si", "C", "C", "C", "C", "C", "Si", "Si", "Si", "Si", "Si", "C", "C", "C", "C", "C", "Si", "Si", "Si", "Si", "Si", "C", "C", "C", "C", "C", "Si", "Si", "Si", "Si", "Si", "C", "C", "C", "C", "C", "Si", "Si", "Si", "Si", "Si", "C", "C", "C", "C", "C", "Si", "Si", "Si", "Si", "Si", "C", "C", "C", "C", "C", "Si", "Si", "Si", "Si", "Si", "Pt", "Pt", "Pt", "Pt", "Pt", "Si", "Pt", "Pt", "Ge", "Ge", "Pt", "Ge", "Ge", "Ge", "Ge", "Pt", "Pt", "Pt", "Pt", "Pt", "Pt", "Ge", "Ge", "Pt", "Pt", "Pt", "Pt", "Ge", "Ge", "Pt", "Pt", "Ge", "Ge", "Pt", "Pt", "Pt", "Pt"], "cartesian_positions_angstrom": [[1.911, 4.539, -14.739], [-2.328, 4.254, -14.368], [-1.227, 6.494, -14.252], [-4.9, 5.329, -14.139], [-1.201, 2.128, -14.314], [1.149, 6.192, -13.066], [-3.108, 7.646, -12.13], [-3.133, 4.788, -12.111], [-0.058, 4.255, -12.128], [0.09, 1.382, -12.019], [-3.103, 1.95, -12.116], [1.526, 4.575, -10.385], [-1.557, 1.572, -10.367], [-1.583, 4.621, -10.363], [-1.552, 7.726, -10.39], [-4.586, 4.6, -10.273], [1.509, 6.148, -9.302], [-1.523, 6.172, -9.286], [-1.543, 3.088, -9.242], [-4.62, 6.161, -9.229], [-4.616, 3.062, -9.218], [-0.004, 6.157, -8.178], [3.06, 6.154, -8.18], [-3.068, 6.164, -8.173], [-0.007, 3.086, -8.157], [-3.078, 3.071, -8.15], [-3.082, 7.699, -7.081], [-0.011, 1.537, -7.082], [0.004, 7.688, -7.072], [-0.004, 4.624, -7.074], [-3.075, 4.623, -7.078], [-4.621, 4.618, -5.995], [-1.54, 7.698, -5.991], [1.538, 4.618, -5.99], [-1.54, 4.621, -5.986], [-1.541, 1.537, -5.985], [-4.617, 3.08, -4.901], [1.537, 3.078, -4.901], [1.54, 6.155, -4.896], [-1.54, 3.079, -4.898], [-1.541, 6.16, -4.898], [0.0, 6.157, -3.81], [-3.079, 3.079, -3.81], [-3.079, 6.157, -3.81], [0.0, 0.0, -3.81], [0.0, 3.079, -3.81], [-3.079, 1.539, -2.721], [-3.079, 4.618, -2.721], [-3.079, 7.696, -2.721], [0.0, 1.539, -2.721], [0.0, 4.618, -2.721], [1.539, 4.618, -1.633], [-1.539, 1.539, -1.633], [-1.539, 4.618, -1.633], [-1.539, 7.696, -1.633], [-4.618, 4.618, -1.633], [1.539, 6.157, -0.544], [-1.539, 3.079, -0.544], [-1.539, 6.157, -0.544], [-4.618, 3.079, -0.544], [1.539, 3.079, -0.544], [-3.079, 6.157, 0.544], [0.0, 0.0, 0.544], [0.0, 3.079, 0.544], [0.0, 6.157, 0.544], [-3.079, 3.079, 0.544], [-3.079, 7.696, 1.633], [0.0, 1.539, 1.633], [0.0, 4.618, 1.633], [-3.079, 1.539, 1.633], [-3.079, 4.618, 1.633], [-1.539, 4.618, 2.721], [-1.539, 7.696, 2.721], [-4.618, 4.618, 2.721], [1.539, 4.618, 2.721], [-1.539, 1.539, 2.721], [-1.539, 6.157, 3.81], [-4.618, 3.079, 3.81], [1.539, 3.079, 3.81], [1.539, 6.157, 3.81], [-1.539, 3.079, 3.81], [-0.002, 3.077, 4.902], [-0.0, 6.159, 4.894], [-3.076, 3.08, 4.9], [-3.078, 6.158, 4.902], [0.001, -0.002, 4.9], [-0.001, 7.695, 5.981], [-0.004, 4.625, 5.984], [-0.001, 1.531, 5.993], [-3.073, 7.697, 5.994], [-3.074, 4.619, 5.996], [-1.55, 1.53, 7.072], [1.532, 4.617, 7.066], [-1.532, 4.635, 7.085], [-4.616, 4.609, 7.082], [-1.526, 7.696, 7.083], [-1.524, 3.079, 8.139], [1.541, 3.079, 8.144], [-4.604, 3.061, 8.184], [1.509, 6.149, 8.167], [-1.533, 6.182, 8.204], [-3.027, 3.126, 9.261], [0.01, 3.047, 9.235], [-3.094, 6.2, 9.271], [3.05, 6.123, 9.241], [-0.012, 6.109, 9.341], [-2.658, 1.571, 10.986], [-3.168, 4.689, 11.019], [0.138, 1.496, 10.976], [-0.2, 4.486, 11.029], [-3.546, 7.708, 11.108], [-4.632, 2.591, 11.59], [1.004, 6.006, 13.115], [-0.482, 2.496, 13.401], [-1.608, 4.72, 13.111], [1.778, 3.503, 13.19], [-4.18, 3.967, 13.457], [0.213, 8.099, 14.137], [-0.128, 0.317, 14.658], [-3.113, 5.101, 16.277], [-0.159, 4.056, 15.913], [-4.199, 2.883, 16.054], [-1.336, 1.903, 16.163], [-1.22, 6.131, 15.073], [2.232, 4.282, 15.53], [-1.674, 4.058, 18.069], [1.068, 2.511, 17.687], [0.065, 8.045, 18.103], [3.135, 6.338, 17.786], [-2.181, 6.953, 17.814], [0.756, 5.662, 17.672], [-3.997, 3.67, 19.797], [-0.864, 1.892, 19.666], [-1.735, 4.817, 20.354], [1.475, 3.082, 20.03], [-0.461, 6.916, 20.234], [2.64, 5.256, 19.955], [-1.456, 8.684, 21.976], [1.689, 6.756, 21.817], [-2.755, 6.508, 21.927], [0.416, 4.614, 21.779], [-1.965, 3.03, 22.07], [0.743, 1.81, 22.112]]}}], "notes_on_the_results": {"notes": ["the search could add or remove atoms at the chemical potentials given, as if from a reservoir, and the interface energy includes what that gained; had the two crystals been their only source, with pure elements left over, the same cells would give 0.70 J/m², or less if those elements reacted in turn"]}, "run_times": ["structure search with the learned potential PET-MAD (143 atoms): 649 s on 16 vCPUs (AMD EPYC).", "r²SCAN relaxation in our DFT code (143 atoms): 211 s on 16 vCPUs (AMD EPYC).", "r²SCAN single point in our DFT code (143 atoms): 324 s on 16 vCPUs (AMD EPYC)."]}